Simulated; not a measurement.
{"formula": "C16H19NO", "space_group": "P-1", "property": "Bader charges", "method": {"name": "r²SCAN+rVV10, with Bader's analysis of the density", "program": "our DFT code", "known_error": "In our tests on over 100 crystals, our DFT code's and VASP's mean charges of an element differed by 0.01 e in the median, and by about 0.3 e at most, in perchlorates, where our DFT code's match a calculation with all the electrons."}, "notes": ["Sites are numbered by element in the order of the structure's list, and are given only where an element's atoms differ by 0.05 e or more.", "A Bader charge is not an oxidation state: in a salt it's usually smaller, and in an alloy it also counts how the atoms share the space.", "Our own script averages the atoms' charges, and gives any maximum of the density on a bond between two like atoms of a non-metal or metalloid to those atoms.", "The remaining notes are on the crystal's structure and ground state.", "In a crystal of molecules, the gap in r²SCAN+rVV10 was typically 35 to 45% narrower than by G₀W₀ in our tests."], "structure": {"cell": {"a": 5.171, "b": 9.166, "c": 13.631, "alpha": 88.42, "beta": 89.04, "gamma": 78.01}, "sites": [["C", "2i", 0.0408, 0.2106, 0.0385], ["C", "2i", 0.0496, 0.5255, 0.1851], ["C", "2i", 0.0806, 0.2697, 0.9393], ["C", "2i", 0.0901, 0.0251, 0.2271], ["C", "2i", 0.0927, 0.9833, 0.3259], ["C", "2i", 0.1379, 0.3816, 0.7442], ["C", "2i", 0.1374, 0.4374, 0.6396], ["C", "2i", 0.1468, 0.6213, 0.1053], ["C", "2i", 0.1967, 0.5947, 0.6342], ["C", "2i", 0.2612, 0.1146, 0.1921], ["C", "2i", 0.263, 0.0297, 0.3905], ["C", "2i", 0.2926, 0.2142, 0.8823], ["C", "2i", 0.3034, 0.2588, 0.7798], ["C", "2i", 0.3242, 0.3355, 0.5714], ["C", "2i", 0.4383, 0.1152, 0.3547], ["C", "2i", 0.4393, 0.1568, 0.2561], ["H", "2i", 0.0405, 0.0867, 0.6483], ["H", "2i", 0.0431, 0.0113, 0.8224], ["H", "2i", 0.0664, 0.5531, 0.3864], ["H", "2i", 0.0551, 0.5534, 0.8482], ["H", "2i", 0.067, 0.6724, 0.6817], ["H", "2i", 0.2174, 0.4576, 0.224], ["H", "2i", 0.2599, 0.5517, 0.049], ["H", "2i", 0.1734, 0.64, 0.5591], ["H", "2i", 0.2835, 0.2235, 0.5704], ["H", "2i", 0.2607, -0.0019, 0.4678], ["H", "2i", 0.3072, 0.3812, 0.4964], ["H", "2i", 0.2836, 0.6837, 0.1369], ["H", "2i", 0.4334, 0.1924, 0.0694], ["H", "2i", 0.4013, 0.5894, 0.6558], ["H", "2i", 0.4518, 0.1278, 0.9109], ["H", "2i", 0.4502, 0.1911, 0.7332], ["H", "2i", 0.4219, 0.7786, 0.7726], ["H", "2i", 0.4249, 0.8488, 0.5966], ["H", "2i", 0.5297, 0.3248, 0.5938], ["O", "2i", 0.1839, 0.7925, 0.93], ["N", "2i", 0.2632, 0.1632, 0.0935]], "relaxed_in": "r²SCAN+rVV10", "starting_structure": "a measured one from the Crystallography Open Database"}, "values": {"mean_charges_e": {"C": 0.1, "H": 0.06, "O": -1.25, "N": -1.32}, "charges_of_unlike_sites_e": {"C1": 1.46, "C2": 0.02, "C3": -0.04, "C4": -0.01, "C5": -0.04, "C6": -0.05, "C7": 0.07, "C8": 0.03, "C9": -0.02, "C10": 0.37, "C11": -0.05, "C12": -0.06, "C13": -0.05, "C14": -0.02, "C15": -0.04, "C16": -0.04, "H1": 0.05, "H2": 0.09, "H3": -0.01, "H4": 0.03, "H5": 0.03, "H6": 0.01, "H7": 0.03, "H8": 0.0, "H9": 0.0, "H10": 0.03, "H11": 0.01, "H12": 0.03, "H13": 0.49, "H14": 0.0, "H15": 0.06, "H16": 0.06, "H17": 0.09, "H18": 0.04, "H19": 0.0}, "mean_basin_volumes_Å3": {"C": 9.7, "H": 6.5, "O": 18.4, "N": 14.0}}, "ground_state": {"method": "r²SCAN+rVV10", "program": "our DFT code", "energy_above_hull_meV_per_atom": 135, "magnetic_order": "none"}, "notes_on_the_results": {"notes": ["The remaining notes are on the crystal's structure and ground state.", "Its volume ends 8% smaller and its cell's b ends 6% shorter than in the measured structure from which it began. The calculation leaves out thermal and zero-point expansion."]}, "run_times": {"this_property": ["Our DFT code, r²SCAN+rVV10 single point with Bader charges (74 atoms, 64 k-points): 36 s on 16 vCPUs (Intel Xeon)."]}}